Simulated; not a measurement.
{"material": "a (101) superlattice of rutile TiO₂ and SiO₂, with 2 and 1 planes of cations in turn, stress-free", "wanted": "its permittivity, soft modes and gap, as a capacitor's dielectric", "series": ["a (101) superlattice of rutile TiO₂ and another oxide, with 2 and 1 planes of cations in turn, stress-free: that oxide changes", "a (hkl) superlattice of rutile TiO₂ and SiO₂, with 2 and 1 planes of cations in turn, stress-free: the layers' plane changes", "a (101) superlattice of rutile TiO₂ and SiO₂, stress-free: the number of planes of each changes"], "method": "Plane-wave PAW DFT in VASP 6.6.1 (a patched build, r10), at 0 K and without spin, in a neutral periodic cell, Ti₈Si₄O₂₄. It has a cutoff of 600 eV, mostly the GW potentials, a correction for Pulay stress, and 18 k-points, moved a quarter of a step off Γ. The learned potential PET-MAD searched for distortions from 34 shaken starts, and PBEsol relaxed its lowest minimum. Each functional relaxed the atoms and the lattice itself, and went on downhill wherever a vibration at Γ was unstable, alone or with a strain, whose stiffness was taken from the learned potential. So only distortions with this cell's period were tried. Force constants are by central differences: along all 105 directions in PBEsol, and along the soft and polar ones (10 in r²SCAN+rVV10 and 10 in the LDA) in the others, with PBEsol's between the rest. Optical permittivities and Born charges are by perturbation theory, which VASP doesn't have for meta-GGAs. So each permittivity that is labelled r²SCAN+rVV10 has that functional's structure and forces, but PBEsol's optical part and Born charges on that structure. For fields of 1 MV/cm, the atoms are relaxed at fixed strain under the field's forces on their zero-field Born charges, with the symmetry that the field leaves. Gaps are on a finer mesh through Γ. A hybrid's is for the r²SCAN+rVV10 structure, as PBEsol's gap there plus the hybrid's change from it on a coarse mesh. The dielectric-dependent hybrid is PBE0 with its share of exact exchange set to 1 over PBEsol's mean optical permittivity there.", "definitions": "Permittivities are relative and at fixed strain, for one domain with classical ions at 0 K, and have no part from moving walls, hopping defects or carriers. a, b and c are the conventional axes of the ideal rutile structure, as this cell deforms them. Where it shears them, values along a, b and c are along the three perpendicular directions that lie nearest to them. A mean is a third of the trace. A numerical range is for every force constant being 0.1 eV/Å² stiffer or softer, and a permittivity is given as over a value where a direction that carries a dipole is too flat to resolve. The permittivity between two fields is the change in electric displacement over the change in field, each applied to the relaxed cell. An axis's soft mode is the lowest transverse vibration that gives at least a tenth of the ions' permittivity along it, or else the one that gives most. Where several give about a tenth, a slight change in the forces can change which that is. A negative frequency is an imaginary one. A polar distortion is one that allows a polarisation which the ions on their ideal sites wouldn't, and may be only a dopant's off-centring. Shifts are from the nearest ideal sites, less the anions' mean shift. Their polarisation has no part from the electrons, and includes that of the atoms that move around a dopant or vacancy, which isn't ferroelectricity. Space groups hold within 0.012 Å, and coordinations are Hoppe's effective ones. A cell's framework is the bonds of the cations on Ti's sites, up to 1.3 times each one's mean length. The cell counts as its phase while it keeps most of the ideal framework's bonds, gains few others, and keeps roughly its shape, so it may be tilted, distorted, or rebuilt around a dopant.", "known_errors": ["Against measurements, where the first method is judged by marks that were set beforehand. In these checks alone, a cell with any polar distortion counts as having a 1/ε of 0, since none of the measured crystals is ferroelectric.", "1/ε of rutile, anatase, SnO₂ and GeO₂ at room temperature, in r²SCAN+rVV10, PBEsol and the LDA: 7 values are off by a mean 27%, 31% and 21%, or with signs −23%, −31% and −19% (mark 20%). That misses.", "1/ε of rutile, titanates and BaZrO₃ under 50 K, in r²SCAN+rVV10, PBEsol and the LDA: 6 values are off by a mean 32%, 49% and 31%, or with signs −27%, −49% and −2.7% (mark 20%). That misses.", "1/ε between undoped oxides or their axes, in r²SCAN+rVV10, PBEsol and the LDA: 20 changes are off by 23%, 24% and 26% of their mean size (mark 50%); the sign is right in 20, 20 and 20 of 20 (mark 80%). That passes. Scored again afterwards, with each polar cell's own permittivity: 20 changes are off by 24%, 26% and 26% of their mean size; the sign is right in 20, 19 and 20 of 20.", "SrTiO₃'s permittivity between ±1 MV/cm at room temperature, from a fit that is probably extrapolated, and which of two directions in rutile a field lowers more, in r²SCAN+rVV10, PBEsol and the LDA: 1 value is off by 39%, 54% and 17%, or with signs 39%, 54% and 17% (mark 30%); the sign is right in 1, 1 and 1 of 1 (mark 100%). That misses.", "Undoped oxides' soft modes at room temperature, in r²SCAN+rVV10, PBEsol and the LDA: 11 values are off by a mean 17%, 27% and 15%, or with signs −14%, −27% and −9% (mark 15%). That misses.", "Undoped oxides' lattice constants at room temperature, in r²SCAN+rVV10, PBEsol and the LDA: 12 values are off by a mean 0.2%, 0.3% and 1.2%, or with signs −0.2%, −0.3% and −1.2% (mark 0.5%). That passes.", "Undoped oxides' optical permittivity, which for the first method is PBEsol's on its structure, in r²SCAN+rVV10, PBEsol and the LDA: 7 values are off by a mean 15%, 16% and 15%, or with signs 15%, 16% and 15% (mark 10%). That misses.", "Undoped oxides' gaps, mostly optical ones, in HSE06, the dielectric-dependent hybrid, r²SCAN+rVV10, PBEsol and the LDA: 18 values are off by a mean 8%, 6%, 29%, 42% and 40%, or with signs −2.6%, 3.0%, −29%, −42% and −40% (mark 10%); 11 changes are off by 38%, 20%, 38%, 48% and 43% of their mean size (mark 50%); the sign is right in 10, 11, 10, 9 and 10 of 11 (mark 80%). That passes.", "No superlattice has a check against measurements.", "Undoped rutile TiO₂ is much too soft here. Its permittivity in r²SCAN+rVV10 is about 270 along a and 440 along c, against a measured 90 and 167 at room temperature, and 115 and 251 at 4 K (Samara and Peercy). So it probably turns polar too readily with strain or dopants. In PBEsol even the stress-free crystal distorts, by its vibration at (½, ½, ¼), which the real one doesn't.", "A ferroelectric cell's permittivity is that of one frozen domain. So a dopant or strain that makes it more polar can lower it here, and yet raise it at room temperature, by bringing the Curie point nearer. No such permittivity has a check against measurements.", "A finer k-mesh moved a soft mode's force constant by up to 0.1 eV/Å² in rutile, anatase and SrTiO₃, which is about 3% of a permittivity of 100, and 30% of one of 1,000. Equivalent axes can differ by as much. Four cases were repeated whole on finer meshes, which moved their gaps by under 1%.", "In the first 63 repeats in Quantum ESPRESSO, with other potentials, PBEsol's 1/ε differed by a median 3%. Soft crystals differed more: KTaO₃'s permittivity was about 330 here and 2,500 there, and BaO's 109 and 75.", "The learned potential slightly favours polar forms. Of the first 135 cells that were searched again from another seed, two ended lower, by 1 and 4 meV per formula unit. "], "static_permittivity_normal_to_the_layers": {"r²SCAN+rVV10": 39.6, "PBEsol": 39.3, "LDA": 35.5}, "static_permittivity_along_a_b_c": {"r²SCAN+rVV10": [36.2, 49.6, 37.0], "PBEsol": [34.0, 47.9, 36.3], "LDA": [32.3, 44.4, 33.6]}, "mean_static_permittivity": {"r²SCAN+rVV10": 40.9, "PBEsol": 39.4, "LDA": 36.8}, "principal_static_permittivities": {"r²SCAN+rVV10": [33.5, 39.7, 49.6], "PBEsol": [30.9, 39.4, 47.9], "LDA": [30.4, 35.5, 44.4]}, "optical_permittivity_along_a_b_c": {"PBEsol on the r²SCAN+rVV10 structure": [5.77, 5.99, 6.81], "PBEsol": [5.68, 5.92, 6.75], "LDA": [5.76, 5.98, 6.75]}, "normal to the layers": {"static_permittivity's_numerical_range": {"r²SCAN+rVV10": [39.1, 40.0], "PBEsol": [38.9, 39.8], "LDA": [35.1, 35.8]}, "permittivity_between_fields_of_±1_MV_per_cm": {"r²SCAN+rVV10": 39.6, "PBEsol": 39.3, "LDA": 35.5}, "polarisation_gained_in_each_field_uC_per_cm2": {"r²SCAN+rVV10": [3.41, 3.41], "PBEsol": [3.39, 3.39], "LDA": [3.05, 3.05]}, "energy_stored_in_each_field_J_per_cm3": {"r²SCAN+rVV10": [1.7, 1.7], "PBEsol": [1.69, 1.69], "LDA": [1.53, 1.53]}}, "soft_mode_along_a_b_c_per_cm": {"r²SCAN+rVV10": [186, 205, 225], "PBEsol": [180, 203, 222], "LDA": [181, 210, 242]}, "its_share_of_the_ions'_permittivity": {"r²SCAN+rVV10": [0.25, 0.66, 0.46], "PBEsol": [0.21, 0.65, 0.45], "LDA": [0.26, 0.62, 0.43]}, "the_cell's_lowest_and_highest_optical_vibration_per_cm": {"PBEsol": [119, 829]}, "gap_eV": {"r²SCAN+rVV10": 2.36, "PBEsol": 2.0, "LDA": 1.96, "HSE06": 3.62, "dielectric-dependent hybrid": 3.52}, "dielectric-dependent_hybrid's_share_of_exact_exchange": 0.162, "space_group": {"r²SCAN+rVV10": "P2_1/c", "PBEsol": "P2_1/c", "LDA": "P2_1/c"}, "a_b_c_A": {"r²SCAN+rVV10": [4.415, 4.439, 2.886], "PBEsol": [4.427, 4.446, 2.885], "LDA": [4.386, 4.408, 2.868]}, "angles_deg": {"r²SCAN+rVV10": [90.0, 89.5, 90.0], "PBEsol": [90.0, 89.5, 90.0], "LDA": [90.0, 89.5, 90.0]}, "volume_per_formula_unit_A3": {"r²SCAN+rVV10": 28.28, "PBEsol": 28.39, "LDA": 27.72}, "mean_polar_shift_of_Ti_along_a_b_c_A": {"r²SCAN+rVV10": [0.0, 0.0, 0.0], "PBEsol": [0.0, 0.0, 0.0], "LDA": [0.0, 0.0, 0.0]}, "what_explains_them_in_r²SCAN+rVV10": {"by_element": {"Ti": {"mean_bond_A": 1.937, "shortest_bond_A": 1.843, "coordination": 5.8, "largest_shift_A": 0.18, "mean_PBEsol_born_charge_along_a_b_c_e": [5.35, 5.77, 6.24]}, "Si": {"mean_bond_A": 1.8, "shortest_bond_A": 1.736, "coordination": 5.8, "largest_shift_A": 0.0, "mean_PBEsol_born_charge_along_a_b_c_e": [4.31, 4.27, 5.45]}, "O": {"largest_shift_A": 0.17, "mean_PBEsol_born_charge_along_a_b_c_e": [-2.5, -2.63, -2.99]}}, "framework's_bonds": {"ideal": 72, "lost": 0, "new": 0}, "valence_edge": {"over_the_mean_potential_at_the_oxygen_cores_eV": 123.07, "elements'_shares": {"O": 0.99}}, "conduction_edge": {"over_the_mean_potential_at_the_oxygen_cores_eV": 125.43, "elements'_shares": {"Ti": 0.87, "O": 0.11}}}, "changes": {"from": "rutile TiO₂, stress-free", "1000 over the mean static permittivity": {"r²SCAN+rVV10": 21.3, "PBEsol": 23.3, "LDA": 23.1, "methods_agree_on_the_sign": "yes"}, "the gap, in eV": {"r²SCAN+rVV10": 0.15, "PBEsol": 0.13, "LDA": 0.12, "HSE06": 0.22, "dielectric-dependent hybrid": 0.52, "methods_agree_on_the_sign": "yes"}}, "r²SCAN+rVV10_structure": {"cell_A": [[0.0, 4.439, 0.0], [4.438, 0.0, 5.79], [8.807, 0.0, -5.736]], "fractional_positions": {"Ti": "0.4926 0.9866 0.2368; 0.0074 0.9866 0.9868; 0.5074 0.3468 0.0965; 0.4926 0.9866 0.7368; 0.0074 0.9866 0.4868; 0.5074 0.3468 0.5965; 0.9926 0.3468 0.3465; 0.9926 0.3468 0.8465", "Si": "0.5000 0.6667 0.4167; 0.0000 0.6667 0.1667; 0.5000 0.6667 0.9167; 0.0000 0.6667 0.6667", "O": "0.1916 0.1047 0.3463; 0.3084 0.1047 0.0963; 0.6916 0.2286 0.2370; 0.1765 0.4536 0.1794; 0.7119 0.5788 0.0574; 0.2119 0.7545 0.0259; 0.1916 0.1047 0.8463; 0.3084 0.1047 0.5963; 0.6916 0.2286 0.7370; 0.8084 0.2286 0.4870; 0.1765 0.4536 0.6794; 0.3235 0.4536 0.4294; 0.7119 0.5788 0.5574; 0.7881 0.5788 0.3074; 0.2119 0.7545 0.5259; 0.2881 0.7545 0.2759; 0.6765 0.8797 0.4039; 0.8235 0.8797 0.1539; 0.8084 0.2286 0.9870; 0.3235 0.4536 0.9294; 0.7881 0.5788 0.8074; 0.2881 0.7545 0.7759; 0.6765 0.8797 0.9039; 0.8235 0.8797 0.6539"}}, "run_times": ["a search with the learned potential PET-MAD (36 atoms): 89 s on 16 vCPUs (AMD EPYC).", "PBEsol relaxation in VASP, 2 runs (36 atoms): 411 to 595 s each on 32 vCPUs (AMD EPYC).", "PBEsol forces on displaced atoms in VASP, 4 runs (36 atoms): 1,206 to 1,385 s each on 32 vCPUs (AMD EPYC, Intel Xeon).", "r²SCAN+rVV10 relaxation in VASP (36 atoms): 969 s on 32 vCPUs (AMD EPYC).", "PBEsol permittivity and Born charges by perturbation theory in VASP, 2 runs (36 atoms): 1,406 to 1,963 s each on 32 vCPUs (AMD EPYC).", "r²SCAN+rVV10 forces on displaced atoms in VASP, 3 runs (36 atoms): 768 to 1,346 s each on 32 vCPUs (AMD EPYC, Intel Xeon).", "r²SCAN+rVV10 relaxation under constant forces in VASP (36 atoms): 1,119 s on 32 vCPUs (AMD EPYC).", "r²SCAN+rVV10 levels on a fine mesh in VASP (36 atoms): 450 s on 32 vCPUs (AMD EPYC).", "PBEsol relaxation under constant forces in VASP (36 atoms): 443 s on 32 vCPUs (AMD EPYC).", "PBEsol levels on a fine mesh in VASP, 2 runs (36 atoms): 191 to 223 s each on 32 vCPUs (AMD EPYC).", "LDA relaxation in VASP (36 atoms): 825 s on 32 vCPUs (AMD EPYC).", "LDA forces on displaced atoms in VASP (36 atoms): 1,097 s on 32 vCPUs (Intel Xeon).", "LDA permittivity and Born charges by perturbation theory in VASP (36 atoms): 1,447 s on 32 vCPUs (AMD EPYC).", "LDA relaxation under constant forces in VASP (36 atoms): 466 s on 32 vCPUs (AMD EPYC).", "LDA levels on a fine mesh in VASP (36 atoms): 125 s on 32 vCPUs (Intel Xeon).", "HSE06 single point in VASP (36 atoms): 718 s on 32 vCPUs (AMD EPYC).", "dielectric-dependent hybrid single point in VASP (36 atoms): 451 s on 32 vCPUs (AMD EPYC)."]}